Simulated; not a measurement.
{"formula": "SrIr2Al2", "space_group": "I4/mmm", "property": "relaxed structure and formation energy", "method": {"name": "r²SCAN", "program": "our DFT code", "known_error": "On alloys and other crystals with few anions or none in our tests, it missed measured formation enthalpies by 0.05 eV per atom and volumes by 1.5% on average. Its competing phases and elements may have used any of our builds. Put on one zero, their energies agreed within 0.13 meV per atom in nine of ten, but about one magnetic run in fifty ended in another state."}, "notes": ["A learned potential took the relaxation's first steps, and DFT finished it. No distortion of lower symmetry was looked for, except any that an order of spins or orbitals brings, so the crystal may be unstable against one.", "The values with spin–orbit coupling rest on a further run, with no atom moved. All the others leave it out. In our tests on six compounds, our DFT code and VASP differed by 0.01 eV per atom on average in the coupling's effect on the formation energy.", "The hull is built from a list of measured and predicted phases of these elements, in the same method. Most of those were relaxed by a learned potential and then loosely by DFT, which in a few left the potential's cell as it was.", "In our tests the cohesive energies of 22 transition metals missed by 0.4 eV per atom on average, and a compound carries its elements' errors in proportion.", "The states at the Fermi level are averaged over about 0.1 eV.", "The formation energy is relative to fcc Sr (ferromagnetic in r²SCAN, unlike the real metal; the moments lower that metal by about 8 meV per Sr atom), fcc Ir and fcc Al.", "Our list of phases has no other structure of this formula, so none was compared."], "structure": {"cell": {"a": 4.186, "c": 10.863}, "sites": [["Sr", "2a", 0, 0, 0], ["Ir", "4e", 0, 0, 0.3817], ["Al", "4d", 0, 0.5, 0.25]], "relaxed_in": "r²SCAN", "before_relaxation": {"source": "a calculated one from the Alexandria database", "space_group": "I4/mmm", "cell": {"a": 4.213, "c": 10.935}, "sites": [["Sr", "2a", 0, 0, 0], ["Ir", "4e", 0, 0, 0.3819], ["Al", "4d", 0, 0.5, 0.25]]}}, "values": {"formation_energy_eV_per_atom": -0.748, "energy_above_hull_meV_per_atom": 82, "cohesive_energy_eV_per_atom": 5.39, "band_gap_eV": 0.0, "states_at_fermi_level_per_eV_per_atom": 0.43, "unenhanced_sommerfeld_coefficient_mJ_per_K2_per_mol_of_atoms": 1.02, "density_g_per_cm3": 9.18, "volume_Å3_per_atom": 19.04, "magnetic_order": "none", "formation_energy_with_spin_orbit_eV_per_atom": -0.727, "band_gap_with_spin_orbit_eV": 0.0, "states_at_fermi_level_with_spin_orbit_per_eV_per_atom": 0.45, "dimensions_of_bonding": 3, "is_polar": false, "nearest_neighbours_Å": {"Ir–Al": 2.54, "Sr–Ir": 3.23}, "neighbours": {"Sr": "8 Ir at 3.23 Å and 8 Al at 3.43 Å", "Ir": "4 Al at 2.54 Å, 1 Ir at 2.57 Å and 4 Sr at 3.23 Å", "Al": "4 Ir at 2.54 Å, 4 Al at 2.96 Å and 4 Sr at 3.43 Å [distorted cuboctahedron]"}, "lowest_mixture_of_other_formulas": [{"formula": "IrAl", "space_group": "Pm-3m", "share_of_atoms": 0.8, "formation_energy_eV_per_atom": -1.037, "structure_is_from": "the Materials Project"}, {"formula": "Sr", "share_of_atoms": 0.2}], "energy_above_that_mixture_meV_per_atom": 82}, "notes_on_the_results": {"notes": ["No lower state came from starting with parallel spins."]}, "run_times": {"relaxation_and_ground_state": ["The learned potential PET-MAD, first guess at the structure, which DFT may not use (5 atoms): 12 s on 4 vCPUs (Intel Xeon).", "Our DFT code, r²SCAN single point, 5 runs (5 atoms): from 9 s (128 k-points, spin-polarised) to 16 s (400 k-points, spin-polarised, light settings) on 4 vCPUs (Intel Xeon), summing to 57 s.", "Our DFT code, r²SCAN relaxation (5 atoms, 400 k-points, 5 steps): 13 s on 4 vCPUs (Intel Xeon).", "Our DFT code, r²SCAN single point with band energies (5 atoms, 512 k-points, bands at 187 k-points): 16 s on 4 vCPUs (Intel Xeon).", "Our DFT code, r²SCAN single point with density of states (5 atoms, 243 k-points, 1,944-point k-mesh for the density of states): 12 s on 4 vCPUs (Intel Xeon).", "Our DFT code, r²SCAN+SOC single point with density of states (5 atoms, 243 k-points, 1,944-point k-mesh for the density of states): 11 s on 16 vCPUs (Intel Xeon).", "Together these used 10 vCPU-minutes."]}}